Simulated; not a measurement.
{"formula": "FeAlB", "space_group": "Pmma", "property": "magnetic ground state among collinear orders", "method": {"name": "r²SCAN", "program": "dft", "known_error": "On metals of V to Ni other than oxides and halides in our tests, it told rightly whether a magnet has a net moment or is an antiferromagnet in 82 of 96, made strong magnets' net moments 14% too large on average, and gave moments to 13 of 22 that have no magnetic order. Its competing phases and elements may have used one too. Put on one zero, their energies agreed within 0.13 meV per atom in nine of ten, but about one magnetic run in fifty ended in another state."}, "notes": ["The moments are spins alone, and a site's is that within a sphere whose radius is about 0.4 of its atom's shortest bond.", "A label such as Fe1 counts that element's sites, in the structure's order.", "Moments that are too large can reverse the polarisation's sign, as they do in iron.", "r²SCAN puts the magnetic metals Cr, Fe and Co too low in energy beside many of their compounds, so one that has been made can seem unstable, most of all where that element is among its competing phases.", "In our tests r²SCAN made most magnetic metals' net moments too large, a few by over half. A weak moment can be several times too large, and even a large one may not be real."], "caution": "Some of these results are doubtful; see the notes after them.", "values": {"magnetic_order": "ferrimagnetic", "kind_of_order_is_decided_in_this_method": true, "net_moment_μB_per_formula_unit": 0.65, "magnetisation_T": 0.26, "site_moments_μB": {"Fe1": -0.93, "Fe2": 1.53, "B1": -0.07}, "spin_polarisation_at_fermi_level_percent": -21, "list_of_orders": [{"order": "the ground state's order (spins opposed in none of the Fe2–Fe2 pairs at 2.53 Å, none at 2.58 Å, all of the Fe1–Fe2 pairs at 2.59 Å, none of the Fe1–Fe1 pairs at 3.05 Å and all of the Fe1–Fe2 pairs at 3.75 Å)", "energy_meV_per_magnetic_atom": -25}, {"order": "spins opposed in none of the Fe2–Fe2 pairs at 2.53 Å, none at 2.58 Å, none of the Fe1–Fe2 pairs at 2.59 Å, none of the Fe1–Fe1 pairs at 3.05 Å and all of the Fe1–Fe2 pairs at 3.75 Å", "energy_meV_per_magnetic_atom": -20}, {"order": "spins opposed in none of the Fe2–Fe2 pairs at 2.53 Å, none at 2.58 Å, all of the Fe1–Fe2 pairs at 2.59 Å, none of the Fe1–Fe1 pairs at 3.05 Å and none of the Fe1–Fe2 pairs at 3.75 Å", "energy_meV_per_magnetic_atom": -15.4}, {"order": "parallel spins (0.4 to 1.4 μB on Fe)", "energy_meV_per_magnetic_atom": 0}, {"order": "spins opposed in all of the Fe2–Fe2 pairs at 2.53 Å, all at 2.58 Å, half of the Fe1–Fe2 pairs at 2.59 Å, none of the Fe1–Fe1 pairs at 3.05 Å and half of the Fe1–Fe2 pairs at 3.75 Å", "energy_meV_per_magnetic_atom": 81}]}, "structure": {"cell": {"a": 9.947, "b": 3.045, "c": 5.765}, "sites": [["Fe", "2e", 0.25, 0, 0.184], ["Fe", "4i", 0.1201, 0, 0.5727], ["Al", "2f", 0.25, 0.5, 0.8455], ["Al", "4j", 0.0522, 0.5, 0.2408], ["B", "2f", 0.25, 0.5, 0.4432], ["B", "4i", 0.0814, 0, 0.9455]], "relaxed_in": "r²SCAN", "starting_structure": "a calculated one from the Alexandria database"}, "ground_state": {"method": "r²SCAN", "program": "dft", "energy_above_hull_meV_per_atom": 135}, "notes_on_the_results": {"notes": ["By their coarse meshes of k-points, the list's energies can be several meV off.", "The polarisation is averaged over about 0.1 eV, and is negative since it favours the minority spin.", "Spins are parallel out to 2.53 Å, and opposed in all of the Fe1–Fe2 pairs at 2.59 Å and in none of the Fe1–Fe1 pairs at 3.05 Å.", "This is the lowest state found from 43 collinear starts. The list's distances and energies, per Fe, are from rougher runs with fewer k-points, on one structure close to the final one. With the two compared states relaxed and with the full k-points, this state lies 17.3 meV per Fe below parallel spins. The list leaves out further states, from −9.2 up."]}}